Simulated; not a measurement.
{"formula": "Rb2ZnI4", "space_group": "P2_1/m", "property": "large polarons", "method": {"name": "r²SCAN+rVV10, by Fröhlich's model and Feynman's solution of it, from the band masses, the Born charges and the vibrations at Γ, with the response to a field in r²SCAN", "program": "dft", "known_error": "In our tests on six simple semiconductors and halides, the electrons' coupling lay within 20% of the value that follows from measurements in five (listed by Devreese, arXiv:cond-mat/0004497) and was half of it in CuCl (whose measured phonon we took from memory), and holes, edges of d or f bands and compounds of Pb, Bi or Po weren't tested."}, "notes": ["Spin–orbit coupling is left out. Where an edge is made of the levels of I, other than s levels, it can change that carrier's mass severalfold, and the other values change with the mass.", "Masses are in electron masses, at the polar phonons' energy from each band edge, and α is the Fröhlich coupling. The model leaves out short-range forces, which can trap a carrier whatever its α.", "Here k is in the reciprocal vectors of the cell that is given.", "The remaining notes are on the crystal's structure and ground state.", "The gap of a halide in r²SCAN+rVV10 is typically 25 to 35% too narrow, by our tests.", "With spin–orbit coupling a gap in r²SCAN+rVV10 is usually too narrow, so it needn't be nearer the real one than the gap without."], "caution": "Some of these results are doubtful; see the notes after them.", "structure": {"cell": {"a": 7.567, "b": 8.058, "c": 10.287, "beta": 109.81}, "sites": [["Rb", "2e", 0.1942, 0.25, 0.0376], ["Rb", "2e", 0.2967, 0.25, 0.5869], ["Zn", "2e", 0.8037, 0.25, 0.2163], ["I", "2e", 0.5798, 0.25, 0.3596], ["I", "2e", 0.6308, 0.25, 0.9472], ["I", "4f", 0.0256, 0.5066, 0.2799]], "relaxed_in": "r²SCAN+rVV10", "starting_structure": "a calculated one from the Materials Project"}, "values": {"electron_frohlich_coupling": null, "electron_polaron_binding_meV": null, "electron_polaron_mass_m_e": null, "hole_frohlich_coupling": null, "hole_polaron_binding_meV": null, "hole_polaron_mass_m_e": null, "mean_longitudinal_polar_phonon_meV": null}, "ground_state": {"method": "r²SCAN+rVV10", "program": "dft", "energy_above_hull_meV_per_atom": 0, "magnetic_order": "none"}, "notes_on_the_results": {"notes": ["A polar vibration is so soft that the coupling depends on small errors in the forces. The lowest polar one lies at 5i cm⁻¹, and its kinetic energy is 68% I and 31% Rb. Adding (2.5 meV)² to the square of each vibration's energy changes the coupling by more than our limit of 8%.", "ε∞ is 3.24 and ε₀ is too large to be sure of, and 1/ε∞ − 1/ε₀, as a mean over directions, is 0.277. The longitudinal polar modes that screen most lie between 1 and 23 meV. One mean stands for them only roughly. Of all this, only ε∞ counts as a value.", "Electrons, at Γ: the conductivity mass is 0.41, and α uses ⟨√m⟩² = 0.42. Summed over the polar modes, α is 11.80, and with a mean phonon of 4 meV the length √(ħ/2mω) is 46.3 Å. The polaron is bound by 74.1 meV, and its mass is 130. The polaron's binding and mass are unsure, since so strongly coupled a carrier may well trap itself and hop, which a large polaron's model doesn't describe. Another valley at the zone-boundary point k = (0.5, 0, 0), 0.12 eV further from the gap, is left out. None of these numbers for the electrons counts as a value, since they rest on that soft vibration.", "Holes, at Γ: the conductivity mass is 0.70, and α uses ⟨√m⟩² = 1.3. Summed over the polar modes, α is 17.38, and with a mean phonon of 5 meV the length √(ħ/2mω) is 25.7 Å. The polaron is bound by 160 meV, and its mass is 25000. With the band's anisotropy, the coupling is taken to add to the polaron's mass as α = 36.80 would in a round band. By direction and band, the masses run from about 0.26 to 8.7 or more, so one mass stands for them only roughly. The polaron's binding and mass are unsure, since so strongly coupled a carrier may well trap itself and hop, which a large polaron's model doesn't describe. None of these numbers for the holes counts as a value, since they rest on that soft vibration.", "The lowest vibration at Γ, at 5i cm⁻¹, is too near zero to tell whether the crystal would distort."]}, "run_times": {"this_property": ["r²SCAN+rVV10 finite-difference Γ-point phonons with their ground state (14 atoms, 3×3×3 k-mesh): 2.2 min on 16 vCPUs (AMD EPYC).", "r²SCAN DFPT permittivity and Born charges with their ground state (14 atoms, 3×3×3 k-mesh, further k-points of its own for the field's response): 69 s on 16 vCPUs (AMD EPYC).", "r²SCAN+rVV10 single point with band energies (14 atoms, 3×3×3 k-mesh, bands at 105 k-points): 25 s on 16 vCPUs (AMD EPYC).", "r²SCAN+rVV10 single point with band energies, 3 runs (14 atoms, 3×3×3 k-mesh, bands at 5 k-points): 20 to 25 s each on 4 vCPUs (AMD EPYC), summing to 65 s.", "Together these used 64 vCPU-minutes."]}}